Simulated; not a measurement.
{"formula": "La2SiO5", "space_group": "C2/c", "property": "point defect", "of": {"defect": "N on O's site", "site": ["O", "8f", 0.118, 0.2203, 0.3124]}, "method": {"name": "HSE06 supercell at one k-point, with the atoms held where r²SCAN left them after a search in PBEsol, and corrected for its size", "program": "VASP 6.6.1, with our DFT code for the band gap and the permittivities, and pydefect 0.10.1 for the correction", "known_error": "Only two deep acceptors' levels were checked, which were 0.06 and 0.13 eV deeper than measured."}, "notes": ["Each charge's spin was chosen at a k-point that splits degenerate levels, and in PBEsol unless another came close there, so a higher one may be the true one. Only the nearest neighbours are listed, so longer bonds may be left out.", "The remaining notes are on the crystal's structure and ground state.", "The gap in r²SCAN is typically 20 to 30% too narrow, by our tests."], "caution": "Some of these results are doubtful; see the notes after them.", "values": {"host_band_gap_eV": 6.28, "stable_charges": [1, 0, -1], "transition_levels": [{"charges": "+1/0", "above_valence_band_eV": 1.27, "below_conduction_band_eV": 5.01}, {"charges": "0/-1", "above_valence_band_eV": 2.18, "below_conduction_band_eV": 4.1}]}, "structure": {"cell": {"a": 14.846, "b": 7.052, "c": 11.072, "beta": 121.6}, "sites": [["La", "8f", 0.0369, 0.2495, 0.4628], ["La", "8f", 0.1461, 0.1235, 0.8313], ["Si", "8f", 0.1787, 0.4153, 0.3126], ["O", "8f", 0.0167, 0.0891, 0.8947], ["O", "8f", 0.0964, 0.5143, 0.1589], ["O", "8f", 0.118, 0.2203, 0.3124], ["O", "8f", 0.1913, 0.4448, 0.9386], ["O", "8f", 0.2067, 0.13, 0.6649]], "relaxed_in": "r²SCAN", "starting_structure": "a calculated one from the Alexandria database"}, "ground_state": {"method": "r²SCAN", "program": "our DFT code", "energy_above_hull_meV_per_atom": 23, "magnetic_order": "none"}, "notes_on_the_results": {"notes": ["Charges from +1 to −1 were calculated, in a supercell of 96 atoms whose images lie 11.1 Å apart. There, at one mean-value k-point, away from Γ, VASP relaxed 13 defect structures with PBEsol, and then, with r²SCAN, the best at each charge that the defect held. A relaxation stops, often at its first step in the second functional, once it is predicted to gain under 4 meV more in the first or 8 meV in the second, and that gain is counted. One that runs out of steps may have up to 50 meV left. The size correction (after Kumagai and Oba) uses a static permittivity of 13 to 22 by axis. Of three sites it is on the one that is lowest at a charge of −1, by 0.10 and 0.54 eV in PBEsol. Its other charges were started only there, and on another site its levels may differ. Of the five sites that O has, only three were calculated.", "VASP then ran HSE06 on three of the defect's structures and on the perfect cell, with the atoms held. Those are the states that were stable in r²SCAN or might become so, and the hybrid hasn't tested any other charge. The valence-band top is the perfect cell's highest level, moved by r²SCAN's step from its k-point to the true top, and the gap of 6.3 eV is HSE06's by our DFT code.", "As the Fermi level rises through the gap, the defect's charge goes from +1 to 0, then −1. (+1/0) lies 1.27 eV above the valence-band top and 5.01 eV below the conduction-band bottom. (0/−1) lies 2.18 eV above the valence-band top and 4.10 eV below the conduction-band bottom.", "Counting from the valence-band top, the study from r²SCAN's energies, in the same gap, has (+1/0) at 1.29 eV; (0/−1) at 2.21 eV.", "At a charge of −1, it has 1 Si at 1.68 Å and 2 La at 2.35 to 2.43 Å, where O had 1 Si at 1.64 Å and 2 La at 2.45 to 2.52 Å. At a charge of 0, with one unpaired electron and 77% of the atoms' spin on one N, it has 1 Si at 1.72 Å and 2 La at 2.48 to 2.57 Å, where O had 1 Si at 1.64 Å and 2 La at 2.45 to 2.52 Å. At a charge of +1, with two unpaired electrons and 77% of the atoms' spin on one N, it has 1 Si at 1.77 Å and 1 La at 2.63 Å, where O had 1 Si at 1.64 Å and 1 La at 2.45 Å, and lies 0.3 Å off the site.", "Much of the conduction-band bottom lies on La, whose 4f levels r²SCAN misplaces, so the defect's levels are less sure than usual.", "HSE06 often makes so wide a gap too narrow, by a few tenths of an eV or, in the widest, by over 2 eV, so levels may lie further from one edge or both than is given, and one just inside the true gap may be missed.", "The remaining notes are on the crystal's structure and ground state.", "The crystal lies 23 meV per atom above another structure of this formula, one from the Materials Project in space group P2_1/c."]}, "run_times": {"this_property": ["Our DFT code, r²SCAN single point (32 atoms, 24 k-points): 18 s on 4 vCPUs (AMD EPYC).", "Our DFT code, HSE06 single point with band energies (32 atoms, 12 k-points, bands at 1 k-point): 3.1 min on 16 vCPUs (AMD EPYC).", "Our DFT code, r²SCAN single point with band energies (32 atoms, 45 k-points, bands at 4 k-points): 12 s on 16 vCPUs (AMD EPYC).", "Our DFT code, r²SCAN DFPT Γ-point phonons, permittivity and Born charges with their ground state (32 atoms, 24 k-points, further k-points of its own for the field's response): 1.7 min on 16 vCPUs (AMD EPYC).", "pydefect, finite-size charge corrections, 14 runs: 2 to 3 s each on 4 vCPUs, summing to 33 s.", "Its runs, timed or not, include those on the perfect crystal, and the semilocal search for the defect's structures."]}}